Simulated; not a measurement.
{"formula": "BaSr(SO4)2", "space_group": "P-3m1", "property": "spin–orbit splittings at the band edges", "method": {"name": "r²SCAN with spin–orbit coupling", "program": "dft", "known_error": "In our tests on 11 semiconductors with no atom heavier than tellurium, r²SCAN's split-off energies were typically 5% under the measured ones (in Carrier and Wei, arXiv:cond-mat/0403409), while its gaps are usually too narrow, and its spin splittings have had only one test against measurement (Sakano et al., arXiv:1205.3005)."}, "notes": ["The bands, and so the gap, were made self-consistent with spin–orbit coupling, with no atom moved.", "The crystal has an inversion, which with time reversal keeps every level twofold, so no band's spins are split.", "The remaining notes are on the crystal's structure and ground state.", "The gap in r²SCAN is typically 20 to 30% too narrow, by our tests."], "values": {"r²SCAN_gap_without_the_coupling_eV": 5.64, "r²SCAN_gap_with_the_coupling_eV": 5.64, "valence_top_at": "Γ", "conduction_bottom_at": "Γ", "valence_spin_splitting_meV": 0, "valence_spin_splitting_coefficient_α_eV_Å": 0, "conduction_spin_splitting_meV": 0, "conduction_spin_splitting_coefficient_α_eV_Å": 0}, "structure": {"cell": {"a": 5.41, "c": 8.032}, "sites": [["Ba", "1a", 0, 0, 0], ["Sr", "1b", 0, 0, 0.5], ["S", "2d", "1/3", "2/3", 0.2185], ["O", "2d", "1/3", "2/3", 0.035], ["O", "6i", 0.1845, 0.8155, 0.2806]], "relaxed_in": "r²SCAN", "starting_structure": "a calculated one from the Alexandria database"}, "ground_state": {"method": "r²SCAN", "program": "dft", "energy_above_hull_meV_per_atom": 62, "magnetic_order": "none"}, "notes_on_the_results": {"notes": ["Without the coupling, neither edge is a threefold level that lies clear of the other bands, so no split-off energy is given."]}, "run_times": {"this_property": ["r²SCAN+SOC single point with band energies (12 atoms, 75 k-points, with a search for the band edges over many further k-points): 7 s on 16 vCPUs (AMD EPYC)."]}}